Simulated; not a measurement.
{"formula": "Ni9Zn2Sn", "space_group": "P4/mmm", "property": "Bader charges", "method": {"name": "r²SCAN, with Bader's analysis of the density", "program": "our DFT code", "known_error": "In our tests on over 100 crystals, our DFT code's and VASP's mean charges of an element differed by 0.01 e in the median, and by about 0.3 e at most, in perchlorates, where our DFT code's match a calculation with all the electrons."}, "notes": ["Sites are numbered by element in the order of the structure's list, and are given only where an element's atoms differ by 0.05 e or more.", "A Bader charge is not an oxidation state: in a salt it's usually smaller, and in an alloy it also counts how the atoms share the space.", "Our own script averages the atoms' charges, and gives any maximum of the density on a bond between two like atoms of a non-metal or metalloid to those atoms.", "Electrons between the atoms, as in an electride, count as an atom's unless the density has a maximum there.", "The values leave out spin–orbit coupling.", "The remaining notes are on the crystal's structure and ground state.", "r²SCAN can give a metal moments that are too large, or that the real one lacks, and can choose the wrong order."], "caution": "The crystal's structure or ground state is in some doubt; see the notes after the results.", "structure": {"cell": {"a": 3.615, "c": 10.605}, "sites": [["Ni", "1a", 0, 0, 0], ["Ni", "2e", 0, 0.5, 0.5], ["Ni", "2g", 0, 0, 0.338], ["Ni", "4i", 0, 0.5, 0.1781], ["Zn", "2h", 0.5, 0.5, 0.3398], ["Sn", "1c", 0.5, 0.5, 0]], "relaxed_in": "r²SCAN", "starting_structure": "a calculated one from the Alexandria database"}, "values": {"mean_charges_e": {"Ni": -0.14, "Zn": 0.32, "Sn": 0.59}, "charges_of_unlike_sites_e": {"Ni1": -0.23, "Ni2": -0.12, "Ni3": -0.09, "Ni4": -0.15}, "mean_basin_volumes_Å3": {"Ni": 11.4, "Zn": 10.5, "Sn": 14.5}}, "ground_state": {"method": "r²SCAN", "program": "our DFT code", "energy_above_hull_meV_per_atom": 26, "magnetic_order": "ferromagnetic", "kind_of_order_is_decided_in_this_method": false}, "notes_on_the_results": {"notes": ["The remaining notes are on the crystal's structure and ground state.", "The magnetic order is undecided, since the lowest states are too close to rank with confidence."]}, "run_times": {"this_property": ["Our DFT code, r²SCAN single point with Bader charges (12 atoms, 784 k-points, spin-polarised): 54 s on 16 vCPUs (AMD EPYC)."]}}